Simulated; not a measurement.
{"formula": "CdTe", "space_group": "P6_3mc", "property": "Seebeck coefficient against doping and temperature", "of": {"carriers": "electrons"}, "method": {"name": "Boltzmann equation at a constant relaxation time, on r²SCAN's bands with spin–orbit coupling and without rVV10", "program": "The DFT code and BoltzTraP2 26.3.1"}, "notes": ["BoltzTraP2 interpolated the bands from 62 k-points that symmetry leaves distinct, and misses further points near the edges by about 2 meV.", "Each mass is that of one parabolic band with as many electrons and the same conductivity or Seebeck coefficient.", "The values without an axis are for grains of all orientations side by side.", "While one sign of carrier conducts, the coefficient depends on how the relaxation time changes with energy, and not on its length. The second set of values has scattering in proportion to the density of states, which in doped crystals missed measurements by more, nearly always falling short, and sometimes had the wrong sign.", "The highest power factor is sought among the dopings of 10¹⁷ to 10²¹ per cm³ that give the coefficient the carriers' own sign, and leave the Fermi level within 0.5 eV of the gap.", "Doping only moves the Fermi level in the static crystal's bands, which is crude at 10²¹ per cm³. Phonon drag and polarons are left out, and whether the crystal can be so doped or so heated isn't calculated.", "The remaining notes are on the crystal's structure and ground state.", "The gap in r²SCAN+rVV10 is typically 20 to 30% too narrow, by our tests.", "With spin–orbit coupling a gap in r²SCAN+rVV10 is usually too narrow, so it needn't be nearer the real one than the gap without."], "caution": "Some of these results are doubtful; see the notes after them.", "structure": {"cell": {"a": 4.605, "c": 7.55}, "sites": [["Cd", "2b", "1/3", "2/3", 0], ["Te", "2b", "1/3", "2/3", 0.3742]], "relaxed_in": "r²SCAN+rVV10", "starting_structure": "a calculated one from the Materials Project"}, "values": {"net_doping_per_cm3": [1e+18, 1e+19, 1e+20, 1e+21], "seebeck_coefficient_microvolt_per_K": {"300 K": [-198, -64, null, null], "600 K": [-287, -121, null, null], "900 K": [-345, -166, null, null]}, "seebeck_coefficient_with_scattering_by_density_of_states_microvolt_per_K": {"300 K": [-148, -31, null, null], "600 K": [-228, -69, null, null], "900 K": [-279, -104, null, null]}, "seebeck_coefficient_by_axis_microvolt_per_K": {"a": {"300 K": [-198, -64, null, null], "600 K": [-287, -120, null, null], "900 K": [-344, -166, null, null]}, "c": {"300 K": [-198, -65, null, null], "600 K": [-288, -121, null, null], "900 K": [-346, -167, null, null]}}, "conductivity_over_relaxation_time_1e18_per_ohm_m_s": {"300 K": [0.27, 2.3, null, null], "600 K": [0.25, 2.2, null, null], "900 K": [0.22, 2.1, null, null]}, "conductivity_over_relaxation_time_by_axis_1e18_per_ohm_m_s": {"a": {"300 K": [0.26, 2.2, null, null], "600 K": [0.24, 2.1, null, null], "900 K": [0.21, 1.9, null, null]}, "c": {"300 K": [0.3, 2.6, null, null], "600 K": [0.27, 2.4, null, null], "900 K": [0.25, 2.3, null, null]}}, "undoped_seebeck_coefficient_microvolt_per_K": {"600 K": -642, "900 K": -422}, "undoped_seebeck_coefficient_with_scattering_by_density_of_states_microvolt_per_K": {"600 K": -848, "900 K": -564}, "undoped_seebeck_coefficient_by_axis_microvolt_per_K": {"a": {"600 K": -616, "900 K": -408}, "c": {"600 K": -687, "900 K": -448}}, "undoped_conductivity_over_relaxation_time_1e18_per_ohm_m_s": {"600 K": 0.00017, "900 K": 0.0084}, "undoped_conductivity_over_relaxation_time_by_axis_1e18_per_ohm_m_s": {"a": {"600 K": 0.00017, "900 K": 0.0081}, "c": {"600 K": 0.00019, "900 K": 0.0091}}, "undoped_carriers_of_each_sign_per_cm3": {"600 K": 600000000000000.0, "900 K": 3.2e+16}, "fermi_level_above_the_conduction_band_bottom_eV": {"300 K": [0.02, 0.16, null, null], "600 K": [-0.04, 0.14, null, null], "900 K": [-0.11, 0.11, null, null]}, "conductivity_mass_in_electron_masses": {"300 K": [0.1, 0.12, null, null], "600 K": [0.11, 0.13, null, null], "900 K": [0.13, 0.14, null, null]}, "seebeck_mass_in_electron_masses": {"300 K": [0.094, 0.1, null, null], "600 K": [0.099, 0.11, null, null], "900 K": [0.1, 0.11, null, null]}, "highest_power_factor_over_relaxation_time_1e10_W_per_m_K2_s": {"300 K": 1.2, "600 K": 3.2, "900 K": 5.9}, "doping_at_that_power_factor_per_cm3": {"300 K": 3e+18, "600 K": 8e+18, "900 K": 2e+19}, "seebeck_coefficient_at_that_power_factor_microvolt_per_K": {"300 K": -134, "600 K": -134, "900 K": -133}, "gap_of_these_bands_eV": 1.01}, "ground_state": {"method": "r²SCAN+rVV10", "program": "dft", "energy_above_hull_meV_per_atom": 0, "magnetic_order": "none"}, "notes_on_the_results": {"notes": ["The bands have a gap of 1.01 eV, against a gap of 1.27 eV without spin–orbit coupling.", "Within 0.3 eV of their bottom, the conduction bands have minima at Γ (one valley).", "The undoped values hang on the gap, and the coefficient above all on the assumption that electrons and holes have the same relaxation time. At 600 and 900 K they hold only for a perfect crystal, since a real one's defects can outnumber so few carriers. At 600 K the coefficient can be tens of μV/K off, since the sums count no state over 18 kT from the Fermi level. At 300 K the gap is too wide for the sums to give them.", "A null Seebeck coefficient at one doping is where the Fermi level would lie over 0.5 eV beyond the gap, which wasn't calculated."], "on_the_method": {"known_error": "In our only tests with gaps over 1 eV in r²SCAN, on three oxides and TiCoSb, whose gaps reach 2.2 eV, it fell short of all 14 measured coefficients, typically by a third."}}, "run_times": {"this_property": ["r²SCAN single point, 2 runs (4 atoms): 6 s (75 k-points) and 7 s (320 k-points) on 4 vCPUs (AMD EPYC).", "r²SCAN single point with band energies, 2 runs (4 atoms, 75 k-points): 6 s (bands at 3 k-points) and 10 s (bands at 60 k-points) on 4 vCPUs (AMD EPYC).", "r²SCAN+SOC single point with band energies, 4 runs (4 atoms, 75 k-points): from 14 s (bands at 3 k-points) to 27 s (bands at 36 k-points) on 4 vCPUs, summing to 85 s.", "BoltzTraP2, band interpolation and Boltzmann transport (4 atoms, 12 bands, 62 irreducible k-points): 11 s on 4 vCPUs (AMD EPYC).", "BoltzTraP2, band interpolation and search for valleys (4 atoms, 12 bands, 62 irreducible k-points): 8 s on 4 vCPUs (AMD EPYC).", "Together these used 8.9 vCPU-minutes."]}}